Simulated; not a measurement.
{"title": "C₂H₂(g) → C₂H₂*, at two top atoms that face each other across a trough (bare Si and bare C) on otherwise H-covered 4H-SiC(11-20)", "sort": "addition to dangling bonds", "process": "epitaxy on 4H-SiC from the vapour, or its doping, pretreatment or contamination", "equation": "C₂H₂(g) → C₂H₂*", "surface": "H-covered 4H-SiC(11-20): the unreconstructed a-plane. Each dangling bond bears H, except at the reacting site. The site is two top atoms that face each other across a trough (Si and C), which are bare. What it costs to uncover a site isn't counted. In the equation, * marks a group on the surface.", "molecules": ["acetylene"], "series": [{"series": "addition to dangling bonds, as the reaction changes (crystal: 4H-SiC; face: (11-20); cover of the other sites: H; at two top atoms that face each other across a trough (bare Si and bare C))", "what_changes": "the reaction", "here": "C₂H₂(g) → C₂H₂*"}], "method": {"slab": "The slab has 5 atomic layers, and was built at the bulk's r²SCAN+rVV10 lattice constants. Its lowest layer is held, as is the underside's ending of H. The top's reconstruction and cover were chosen, and weren't tested against others. For this record DFT relaxed all but the 32 held atoms of the slab's 110 (Si₄₀C₄₀H₃₀), in a periodic cell of 10.65 by 10.07 Å at 90° (1.07 nm²) that is 22.5 Å high.", "dft": "Plane-wave PAW DFT in our DFT code, with a cutoff of 510 eV (around which the plane waves fade out), a 2×2 mesh of k-points shifted from Γ by 0.5 and 0.5 of a step, Gaussian smearing of 0.02 eV and a dipole correction. Each gas is one molecule in a box, at the same cutoff. Structures were converged on r²SCAN+rVV10's own forces, to 0.03 eV/Å unless a doubt says otherwise, by our optimiser, in which a learned potential only chooses the next point. Each energy is then a single point with a search for lower electronic states, magnetic ones included. The values in HSE06-D3(BJ), rev-vdW-DF2 and RPBE are such single points on r²SCAN+rVV10's structures, and not those methods' own minima or saddles. RPBE has no dispersion term, so can put a state that dispersion binds, as it does a large adsorbed molecule, far too high.", "search": "Paths were searched with the potential PET-MAD (PET-MAD-S 1.6, learned from r²SCAN without spin), with D3(BJ) added. From 1 choice of reacting atoms it relaxed 240 poses with the bonds half made, tried to climb from 1 of them to saddles, and drove the bonds from 78 other starts, and found 0 paths. A path, or another reaction altogether, may exist.", "zero_point_terms": "They are harmonic, from the vibrations of 18 atoms at and around the reacting bonds, with all the others held. Each is for r²SCAN+rVV10's own states, and needn't suit a method whose value is between others."}, "known_errors": ["This sort of step missed our check against measurements. Against the measured activation energy of acetylene's sticking on Si(001), with zero-point terms added and the lowest of our mechanisms, r²SCAN+rVV10 was 0.50 eV too low (311% of its size). On the same structures the error was 0.48 eV (302%) in HSE06-D3(BJ), 0.41 eV (255%) in rev-vdW-DF2, 0.01 eV (6%) in RPBE. An apparent activation energy of sticking is only a rough measure of the saddle's energy from the gas.", "In 94 random steps of this kind, a second search with two to four times the tries found a path more than 0.1 eV lower, or one with no barrier, in 6, where barriers averaged 1.0 eV. Six slower ones hadn't ended, and neither search can find a mechanism that wasn't among its routes.", "On our structures, mostly of non-metals, VASP's single points repeated 133 of r²SCAN+rVV10's barriers to 0.008 eV on average (1% of their mean size), and 159 reaction energies to 0.012 eV (1%). A finer k-mesh moved such values by under 0.01 eV on average (under 1%), and by 0.17 eV at most.", "Energies are electronic ones, extrapolated to no smearing, with no zero-point, thermal or entropy terms and no spin–orbit coupling. They hold for this slab and coverage, and the slab's size wasn't varied for this case."], "reacting_bonds": {"where_the_product's_search_began": "one C atom bonds to each site", "bonds_to_form": ["C111–Si9", "C112–C7"]}, "outcome": "No path for this step was found, so the barrier is unknown. One search ended thus: “The search with the potential found no path.” The product is the lowest that a separate search with the potential found, relaxed by DFT.", "values": [{"quantity": "barrier", "definition": "No path was found.", "eV": null}, {"quantity": "reaction energy", "definition": "The energy of the surface after the step less that of the reactants apart. It's negative where the step releases energy.", "eV": {"r²SCAN+rVV10": -4.84, "HSE06-D3(BJ)": -5.11, "rev-vdW-DF2": -4.6, "RPBE": -3.88}, "agreement": "The slab's 3 methods with dispersion agree on the sign, and span 0.51 eV, or 11% of r²SCAN+rVV10's value. RPBE, without dispersion, has the same sign as r²SCAN+rVV10.", "zero_point_term_to_add_eV": {"r²SCAN+rVV10": 0.2}}], "states": {"about": "All of these are r²SCAN+rVV10's, unless a key names another method. An atom's number is its place in the cell, and a bonded neighbour is any atom within about 1.3 times the sum of the covalent radii, which at a saddle can be a mere contact. Energies count from the surface before the step, with any arriving gas far away. Stiff vibrations are the harmonic ones above 1300 cm⁻¹, of the atoms around the reacting bonds alone. Bader's charges are left out where their basins were doubtful, and on a slab with covalent bonds between like atoms, where their signs can mislead. Löwdin's are on another scale, and are too positive by the electrons that their orbitals miss, as their mean shows. A slab's gap and edges are those of the whole thin slab at its k-points, surface states and underside included, so they aren't the material's own. Those points omit Γ, so they can overstate even the slab's gap, and serve only to compare states. Where a molecule has no bound empty level, its LUMO is a state of its box. The dipole is the whole cell's, and is positive where its positive end is on top.", "in_order": [{"state": "the surface before the step", "is": "a minimum", "stiff_vibrations_per_cm": [2120, 2130, 3044, 3045], "bonded_neighbours_Å": {"C7": "Si25 1.80, Si5 1.80, Si10 1.81", "Si9": "C23 1.80, C8 1.81, C11 1.82"}, "bader_charges_e": {"C7": -2.75, "Si9": 2.68}, "loewdin_charges_e": {"C7": -1.07, "Si9": 1.17, "mean of all atoms": 0.04}, "gap_eV": {"r²SCAN+rVV10": 1.07, "HSE06-D3(BJ)": 1.57}, "band_edges_from_the_vacuum_eV": {"r²SCAN+rVV10": {"highest_filled": -4.66, "lowest_empty": -3.58}, "HSE06-D3(BJ)": {"highest_filled": -4.92, "lowest_empty": -3.34}}, "dipole_e_Å": -0.08}, {"state": "the arriving gas", "is": "a molecule of C₂H₂", "stiff_vibrations_per_cm": [2062, 3416, 3518], "bonded_neighbours_Å": {"C111": "H114 1.06, C112 1.20", "C112": "H113 1.06, C111 1.20"}, "loewdin_charges_e": {"C111": -0.16, "C112": -0.16, "mean of all atoms": 0.05}, "homo_lumo_gap_eV": {"r²SCAN+rVV10": 7.35, "HSE06-D3(BJ)": 7.76}}, {"state": "the surface after the step", "is": "a minimum", "energy_eV": -4.84, "lengths_Å": {"C111–Si9": 1.87, "C112–C7": 1.51}, "stiff_vibrations_per_cm": [1378, 1535, 2143, 2152, 3009, 3025, 3041, 3090], "bonded_neighbours_Å": {"C7": "C112 1.51, Si25 1.89, Si5 1.89, Si10 1.90", "Si9": "C23 1.87, C111 1.87, C11 1.88, C8 1.89", "C111": "H114 1.09, C112 1.35, Si9 1.87", "C112": "H113 1.09, C111 1.35, C7 1.51"}, "bader_charges_e": {"C7": -2.11, "Si9": 2.91, "C111": -0.76, "C112": -0.05, "sum over the atoms from the gas": -0.79}, "loewdin_charges_e": {"C7": -0.74, "Si9": 1.13, "C111": -0.47, "C112": -0.09, "mean of all atoms": 0.04}, "gap_eV": {"r²SCAN+rVV10": 3.74, "HSE06-D3(BJ)": 4.41}, "band_edges_from_the_vacuum_eV": {"r²SCAN+rVV10": {"highest_filled": -5.52, "lowest_empty": -1.78}, "HSE06-D3(BJ)": {"highest_filled": -5.91, "lowest_empty": -1.5}}, "dipole_e_Å": 0.04}]}, "structures": {"about": "Positions in Å of the reacting groups and the atoms that hold them, with the vacuum along +z. The slab is periodic in its plane, so two bonded atoms may be printed a cell apart. The minima and saddles are r²SCAN+rVV10's.", "the surface before the step": "Si5 0.91 2.61 13.37; C7 0.91 4.41 13.32; C8 6.16 4.37 13.35; Si9 4.52 5.11 13.10; Si10 -0.80 5.03 13.37; C11 4.45 6.92 13.32; C23 3.54 4.39 11.78; Si25 1.74 5.04 11.86", "the surface after the step": "Si5 0.91 2.51 13.32; C7 0.97 4.40 13.36; C8 6.12 4.39 13.36; Si9 4.35 5.06 13.34; Si10 -0.82 5.05 13.37; C11 4.46 6.93 13.30; C23 3.55 4.40 11.78; Si25 1.80 5.04 11.79; C111 3.14 4.73 14.73; C112 1.79 4.63 14.61; H113 1.21 4.64 15.53; H114 3.50 4.84 15.75"}, "run_times": ["relaxations with the learned potential PET-MAD and D3(BJ) (110 atoms): 29 s on 8 vCPUs (AMD EPYC).", "r²SCAN+rVV10 relaxation in our DFT code, with the learned potential PET-MAD choosing the steps, 3 runs (110 to 114 atoms): 77 to 163 s each on 16 vCPUs (AMD EPYC, AMD EPYC 9755, Intel Xeon).", "r²SCAN+rVV10 single point in our DFT code, with a search for lower electronic states, 3 runs (110 to 114 atoms): 89 to 162 s each on 16 vCPUs (AMD EPYC).", "search for the step's paths with the learned potential PET-MAD and D3(BJ), 2 runs (114 atoms): 1,615 to 3,018 s each on 16 vCPUs (AMD EPYC).", "search for the lowest product with the learned potential PET-MAD and D3(BJ) (114 atoms): 192 s on 16 vCPUs (AMD EPYC).", "r²SCAN+rVV10 relaxation of a molecule in our DFT code, with the learned potential PET-MAD choosing the steps (4 atoms): 30 s on 8 vCPUs (AMD EPYC).", "r²SCAN+rVV10 single point of a molecule in our DFT code, with a search for lower electronic states (4 atoms): 27 s on 8 vCPUs (AMD EPYC).", "rev-vdW-DF2 single point of a molecule in our DFT code, with a search for lower electronic states (4 atoms): 10 s on 8 vCPUs (AMD EPYC).", "RPBE single point of a molecule in our DFT code, with a search for lower electronic states (4 atoms): 5 s on 8 vCPUs (AMD EPYC).", "HSE06-D3(BJ) single point of a molecule in our DFT code, with a search for lower electronic states (4 atoms): 11 s on 8 vCPUs (AMD EPYC).", "rev-vdW-DF2 single point in our DFT code, with a search for lower electronic states, 2 runs (110 to 114 atoms): 39 to 137 s each on 16 vCPUs (AMD EPYC, AMD EPYC 9755).", "RPBE single point in our DFT code, with a search for lower electronic states, 2 runs (110 to 114 atoms): 34 to 98 s each on 16 vCPUs (AMD EPYC, AMD EPYC 9755).", "HSE06-D3(BJ) single point in our DFT code, with a search for lower electronic states, 2 runs (110 to 114 atoms): 466 to 536 s each on 16 vCPUs (AMD EPYC 9755).", "r²SCAN+rVV10 force constants by finite differences in our DFT code, 2 runs (110 to 114 atoms): 508 to 742 s each on 16 vCPUs (AMD EPYC).", "r²SCAN+rVV10 force constants by finite differences in our DFT code (4 atoms): 42 s on 8 vCPUs (AMD EPYC)."]}